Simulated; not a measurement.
{"formula": "Mg2InTaO6", "space_group": "R3", "property": "surface energy and band edges", "of": {"face": "(0 0 0 1)", "terminations": ["In, with 3 O at 0.87 Å beneath it as cut", "Mg, with 3 O at 0.90 Å beneath it as cut"]}, "method": {"name": "r²SCAN on a slab", "program": "dft"}, "notes": ["The cut breaks 12.6 In–O (2.27 Å) and 12.6 Mg–O (2.16 Å) bonds per nm², for the two new faces together.", "The slab's two sides differ, so its energy and stress are their means, and any pair of numbers is in the order of the terminations.", "The slab is bare and stoichiometric. A learned potential (PET-OMat) chose its cut.", "The values leave out spin–orbit coupling.", "The remaining notes are on the crystal's structure and ground state.", "In a wide-gap oxide of Ti, V, Nb, Ta, Mo or W, the gap in r²SCAN is typically 0 to 15% below the measured edge of absorption, by our tests."], "caution": "Some of these results are doubtful; see the notes after them.", "structure": {"cell": {"a": 5.241, "c": 14.131}, "sites": [["Mg", "3a", 0, 0, 0], ["Mg", "3a", 0, 0, 0.5003], ["In", "3a", 0, 0, 0.2135], ["Ta", "3a", 0, 0, 0.7071], ["O", "9b", 0.009, 0.7143, 0.6087], ["O", "9b", 0.0275, 0.3421, 0.7699]], "relaxed_in": "r²SCAN", "starting_structure": "a calculated one, made by putting other elements into a structure from the Materials Project or the Crystallography Open Database and relaxing it with the learned potential PET-OMat", "slab": {"atoms": 50, "thickness_A": 23.6, "surface_cell": {"a": 5.24, "b": 5.24, "gamma": 120.0}}}, "values": {"mean_surface_energy_J_per_m2": null, "ionisation_energy_eV": null, "electron_affinity_eV": null}, "ground_state": {"method": "r²SCAN", "program": "dft", "energy_above_hull_meV_per_atom": 21, "magnetic_order": "none"}, "notes_on_the_results": {"notes": ["As cut, the slab has an electric field inside, from a polar cut or from charge that passes between its sides, and it wasn't relaxed. Another termination of this face needn't have one. Such a field tilts a slab's levels, and makes its energy depend on its thickness. So its figures are unreliable, and none is given as a value."], "on_the_method": {"known_error": "None applies, since it gives no value."}}, "run_times": {"this_property": ["The learned potential PET-OMat, first guess at the structure, which DFT may not use (10 atoms): 10 s on 4 vCPUs (AMD EPYC).", "The learned potential PET-OMat, screening and relaxations of candidate slabs, 6 runs (at most 128 atoms): from 86 s (1 face) to 8.8 min (14 faces) on 16 vCPUs, summing to 20 min.", "r²SCAN single point, 19 runs: from 14 s (40 atoms, 12 k-points, cell with vacuum) to 5.6 min (90 atoms, 55 k-points, cell with vacuum) on 16 vCPUs, summing to 25 min.", "r²SCAN single point, 8 runs: from 6 s (10 atoms, 108 k-points) to 25 s (20 atoms, 63 k-points) on 4 vCPUs (AMD EPYC), summing to 89 s.", "r²SCAN relaxation in a fixed cell, 2 runs (9 k-points, cell with vacuum, 6 steps): 23 s (40 atoms) and 32 s (60 atoms) on 16 vCPUs (AMD EPYC).", "r²SCAN single point with band energies (60 atoms, 12 k-points, bands at 29 k-points, cell with vacuum): 57 s on 16 vCPUs (AMD EPYC).", "r²SCAN single point with band energies (10 atoms, 4×4×4 k-mesh, bands at 1 k-point): 5 s on 4 vCPUs (AMD EPYC).", "HSE06 single point with band energies (10 atoms, 4×4×4 k-mesh, bands at 3 k-points): 16 s on 16 vCPUs (AMD EPYC).", "HSE06 single point (40 atoms, 6 k-points, cell with vacuum): 70 s on 16 vCPUs (Intel Xeon).", "Together these used 13 vCPU-hours.", "These runs were for 7 cuts of its faces together."]}}